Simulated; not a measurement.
{"formula": "RbCeNbO5", "space_group": "C2/c", "property": "spin–orbit splittings at the band edges", "method": {"name": "r²SCAN with spin–orbit coupling", "program": "dft", "known_error": "In our tests on 11 semiconductors with no atom heavier than tellurium, r²SCAN's split-off energies were typically 5% under the measured ones (in Carrier and Wei, arXiv:cond-mat/0403409), while its gaps are usually too narrow, and its spin splittings have had only one test against measurement (Sakano et al., arXiv:1205.3005)."}, "notes": ["The bands, and so the gap, were made self-consistent with spin–orbit coupling, with no atom moved.", "The crystal has an inversion, which with time reversal keeps every level twofold, so no band's spins are split.", "Coordinates of k are in the reciprocal axes of the conventional cell.", "The remaining notes are on the crystal's structure and ground state.", "The gap in r²SCAN is typically 20 to 30% too narrow, by our tests."], "caution": "Some of these results are doubtful; see the notes after them.", "values": {"r²SCAN_gap_without_the_coupling_eV": 2.29, "r²SCAN_gap_with_the_coupling_eV": 2.16, "valence_top_at": "zone-boundary point k = (0, 1, 0)", "conduction_bottom_at": "Γ", "valence_spin_splitting_meV": 0, "valence_spin_splitting_coefficient_α_eV_Å": 0, "conduction_spin_splitting_meV": 0, "conduction_spin_splitting_coefficient_α_eV_Å": 0}, "structure": {"cell": {"a": 7.721, "b": 10.362, "c": 8.085, "beta": 114.25}, "sites": [["Rb", "4e", 0, 0.3302, 0.25], ["Ce", "4a", 0, 0, 0], ["Nb", "4e", 0, 0.6886, 0.25], ["O", "4e", 0, 0.0593, 0.25], ["O", "8f", 0.0902, 0.2078, 0.6147], ["O", "8f", 0.1895, 0.4188, 0.9023]], "relaxed_in": "r²SCAN", "starting_structure": "a calculated one from the Alexandria database"}, "ground_state": {"method": "r²SCAN", "program": "dft", "energy_above_hull_meV_per_atom": 91, "magnetic_order": "none"}, "notes_on_the_results": {"notes": ["Without the coupling, the conduction edge at Γ has three levels within 88 meV. With it, the second pair of levels there lies 37 meV higher than the first, and the third 131 meV higher. The closest fit to one threefold level has a split-off energy of 84 meV, with the reverse of the coupling's sign in p orbitals. That doesn't count as a value, since they may be unrelated f levels of Ce.", "Without the coupling, the valence edge isn't a threefold level that lies clear of the other bands, so it gets no split-off energy."]}, "run_times": {"this_property": ["r²SCAN+SOC single point with band energies (16 atoms, 36 k-points, with a search for the band edges over many further k-points): 25 s on 16 vCPUs (Intel Xeon)."]}}